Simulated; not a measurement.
{"material": "amorphous Si₆₇Zr₁₈Al₁₅ oxide", "nominal_atomic_percent": {"Al": 5.13, "O": 65.81, "Si": 22.91, "Zr": 6.15}, "how_its_cells_were_made": "The learned potential PET-MAD-S 1.6 cooled 6 melts of about 101 atoms (starting temperature 3900 to 4200 K) at 85 to 93 K/ps, with its pressure corrected to DFT's, to 45% of their starting temperature, and then to 300 K in a few ps. VASP, in r²SCAN+rVV10 without spin, then relaxed each glass's atoms and volume at 0 K. Springs kept the hot anions from pairing. So fast a quench leaves more disorder than a real glass has, and the composition may really crystallise or unmix.", "cell": "Number 1 of 6. One cell's values scatter about the glass's.", "atoms_in_the_cell": {"Al": 6, "O": 67, "Si": 23, "Zr": 6}, "structure": {"method": "A learned potential's quench, last relaxed in r²SCAN+rVV10 by our DFT code.", "cubic_cell_side_angstrom": 11.346, "positions_angstrom": {"Al": [[2.28, 3.23, 1.15], [3.13, 5.55, 10.56], [10.11, 1.58, 9.55], [0.85, 0.62, 0.28], [3.77, 7.34, 3.63], [7.59, 10.49, 2.6]], "O": [[4.74, 0.12, 10.87], [2.54, 7.75, 2.42], [3.76, 9.33, 9.72], [5.62, 1.17, 5.76], [10.73, 8.96, 2.34], [2.2, 10.86, 0.08], [4.32, 3.86, 4.75], [0.53, 4.62, 7.53], [7.68, 8.75, 2.56], [6.77, 5.34, 8.08], [9.6, 2.64, 10.77], [1.69, 3.51, 4.95], [0.14, 7.03, 0.59], [1.14, 0.75, 5.71], [9.2, 0.06, 6.18], [5.52, 0.94, 8.22], [4.82, 5.46, 10.93], [9.34, 10.84, 3.32], [5.44, 3.1, 9.53], [7.04, 1.23, 10.36], [2.25, 4.98, 0.7], [9.1, 0.36, 8.88], [10.87, 9.82, 5.12], [6.96, 7.64, 6.9], [9.83, 3.64, 5.96], [2.77, 5.84, 4.03], [9.43, 4.69, 8.28], [2.6, 7.0, 9.78], [7.53, 6.39, 1.58], [4.08, 10.54, 6.63], [8.31, 9.15, 5.19], [3.05, 2.83, 2.71], [2.08, 9.68, 5.21], [2.95, 5.05, 6.63], [0.7, 11.18, 3.35], [4.82, 7.24, 8.38], [9.12, 4.15, 3.53], [11.23, 10.7, 7.76], [7.68, 2.85, 8.35], [2.74, 4.39, 9.22], [7.47, 3.35, 1.06], [6.14, 8.25, 0.49], [7.81, 2.28, 4.78], [2.75, 8.46, 7.46], [2.86, 0.39, 9.04], [3.09, 2.5, 11.17], [6.92, 11.24, 3.97], [8.75, 8.49, 11.25], [9.74, 4.72, 1.02], [10.77, 11.26, 1.03], [8.89, 9.31, 7.72], [6.94, 11.11, 1.16], [6.82, 10.0, 10.08], [0.43, 4.12, 2.67], [7.17, 7.44, 9.52], [7.93, 4.68, 10.38], [10.8, 2.33, 8.02], [5.32, 7.28, 2.82], [1.07, 1.96, 1.44], [5.05, 4.39, 2.24], [10.58, 6.3, 2.9], [5.57, 2.05, 3.32], [2.31, 2.61, 7.68], [10.42, 2.0, 4.03], [0.41, 1.06, 9.95], [6.62, 10.27, 6.91], [4.12, 8.2, 5.12]], "Si": [[3.45, 7.99, 8.86], [6.51, 1.36, 4.43], [5.46, 0.01, 6.85], [6.59, 7.71, 1.97], [0.89, 10.68, 4.95], [6.38, 11.25, 11.02], [3.36, 10.76, 10.34], [8.74, 3.73, 0.17], [10.79, 10.54, 2.42], [4.54, 3.27, 3.25], [6.51, 1.98, 9.06], [7.91, 4.43, 8.75], [10.48, 3.82, 7.41], [9.36, 10.35, 4.95], [9.6, 10.78, 7.69], [7.66, 9.05, 6.69], [2.9, 4.6, 5.06], [6.37, 6.91, 8.23], [2.08, 4.25, 7.73], [10.27, 4.74, 2.58], [9.26, 2.96, 4.61], [7.25, 8.56, 10.67], [3.33, 9.16, 6.11]], "Zr": [[1.31, 6.35, 2.03], [9.77, 7.54, 1.33], [3.64, 2.38, 9.39], [0.98, 2.23, 3.6], [6.23, 4.95, 0.8], [1.14, 0.85, 7.91]]}}, "density": {"method": "The volume that VASP's r²SCAN+rVV10 gave after the learned potential's quench.", "known_error": "It was 4% from the measured density (root mean square) in 45 oxide glasses and dense films.", "g_per_cm3": 2.76}, "thermal_conductivity": {"method": "Calculated by the harmonic theory of Allen and Feldman, in r²SCAN+rVV10 without spin, by our plane-wave PAW DFT code. That relaxed the cell's atoms again at its volume, to 0.003 eV/Å, and found its force constants by perturbation theory, at 500 eV and Γ. They were interpolated to 4×4×4 wavevectors, with the long-ranged forces of the Born charges. A mode's diffusivity sums its couplings to the others by the heat flux, and we gave that sum's delta function a Gaussian's standard deviation of 1.4 meV, which is four spacings of the lower half of the modes. The modes have Bose–Einstein statistics, and the structure is frozen at every temperature. Anharmonicity, the long free paths of sound waves, any electrons' heat and a film's interfaces are left out.", "known_error": "It usually reads low, and it failed its check on films. For about 55 bulk oxide glasses at room temperature, it gave a median 0.8 of the measured value, and 0.65 to 1.1 for eight in ten. About a quarter of those were measured as diffusivities, which we multiplied by our own heat capacities. For 19 oxide and nitride films the median was 0.8 too, but that range was 0.5 to 1.6, and it predicted the changes between one laboratory's films no better than assuming none. In–Zn and In–Ga–Zn oxides read 0.45 to 0.75, and no oxide of Hf or Zr could be checked. Other temperatures are nearly unchecked, and the cold values can be much lower still, as Si₃N₄'s was at 100 K.", "at_300_k_w_per_m_k": 0.794, "along_x_y_and_z_at_300_k_w_per_m_k": [0.812, 0.733, 0.837], "by_temperature_w_per_m_k": {"100 K": 0.397, "150 K": 0.551, "200 K": 0.658, "250 K": 0.735, "300 K": 0.794, "400 K": 0.874, "500 K": 0.923, "600 K": 0.955}}, "dielectric_response": {"method": "Perturbation theory in r²SCAN+rVV10 by our DFT code, on a shifted 2×2×2 mesh, with the ions' part from the harmonic modes at Γ. One soft mode can dominate that part in a cell.", "known_error": "These weren't themselves checked against measurements. In 356 oxide cells both constants were a median 2% above those of a method in VASP, whose static constant erred by about 25% against measured oxides. That one was 1.6 to 1.8 times too high for five of nine films with much La or Zr, and only 0.4 to 0.6 of the four highest measured constants, those of Nb₂O₅, SrTa₂O₆, LaLuO₃ and a bismuth borate.", "electronic_dielectric_constant": 2.51, "static_dielectric_constant": 6.4, "mean_born_charges_e": {"Al": 2.79, "O": -1.74, "Si": 3.24, "Zr": 4.26}}, "run_times": ["r²SCAN+rVV10 relaxation, perturbation theory with a field and Allen–Feldman sums in our DFT code (102 atoms): 506 s on 16 vCPUs (AMD EPYC)."]}